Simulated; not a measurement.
{"formula": "Zr4O5N2", "space_group": "I4cm", "property": "Raman spectrum", "method": {"name": "harmonic modes at Γ, from force constants, Born charges and Raman tensors by perturbation theory in r²SCAN, with Placzek's formula for a powder's areas at 532 nm and 300 K, off resonance", "program": "The DFT code, with our own scripts for the modes, their symmetries and their areas", "known_error": "In our tests on 40 insulators, half of 110 measured Raman lines were met within 1.4%, and nine in ten within 7%; the line of largest area was the one that is measured strongest in 8 of 10 crystals (whose spectra we took from memory), and no efficiency was set against a measured one."}, "notes": ["Strongest means of largest area. Widths aren't calculated, and a narrow line may stand taller.", "Only a few kinds of bond are examined in naming a mode's motion, so it may also stretch others.", "Polar modes are given at their transverse frequencies, with only the Raman area that is scattered within about 15 cm⁻¹ of those. Their longitudinal and oblique waves scatter at other frequencies, and are left out of the lines, the total and the shares.", "Stability away from Γ wasn't calculated.", "The remaining notes are on the crystal's structure and ground state.", "The gap in r²SCAN is typically 20 to 30% too narrow, by our tests."], "caution": "Some of these results are doubtful; see the notes after them.", "structure": {"cell": {"a": 10.21, "c": 10.089}, "sites": [["Zr", "4a", 0, 0, 0], ["Zr", "4b", 0.5, 0, 0.0346], ["Zr", "8c", 0.229, 0.729, 0.0233], ["Zr", "16d", 0.0297, 0.2443, 0.2508], ["O", "8c", 0.122, 0.622, 0.1802], ["O", "16d", 0.1036, 0.137, 0.6262], ["O", "16d", 0.1169, 0.1495, 0.8808], ["N", "8c", 0.1105, 0.6105, 0.8914], ["N", "8c", 0.1365, 0.6365, 0.6127]], "relaxed_in": "r²SCAN", "starting_structure": "a calculated one from the Materials Project"}, "values": {"lines_allowed_by_symmetry": 82, "strongest_line_cm-1": 454, "strongest_line_percent_of_area": 13, "strongest_line_efficiency_1e-9_per_cm_per_sr": 210, "total_efficiency_1e-9_per_cm_per_sr": 1700, "lines": [{"frequency_cm-1": 129, "symmetry": "B2", "area_percent_of_strongest": "<1", "kinetic_energy_and_motion": "Zr 59%, O 40%"}, {"frequency_cm-1": 134, "symmetry": "E", "area_percent_of_strongest": 2, "kinetic_energy_and_motion": "Zr 96%"}, {"frequency_cm-1": 136, "symmetry": "B1", "area_percent_of_strongest": 12, "kinetic_energy_and_motion": "Zr 89%"}, {"frequency_cm-1": 136, "symmetry": "E", "area_percent_of_strongest": 11, "kinetic_energy_and_motion": "Zr 95%"}, {"frequency_cm-1": 138, "symmetry": "B1", "area_percent_of_strongest": 30, "kinetic_energy_and_motion": "Zr 71%, O 29%"}, {"frequency_cm-1": 140, "symmetry": "B2", "area_percent_of_strongest": 7, "kinetic_energy_and_motion": "Zr 89%"}, {"frequency_cm-1": 143, "symmetry": "A1", "area_percent_of_strongest": 15, "kinetic_energy_and_motion": "Zr 87%"}, {"frequency_cm-1": 148, "symmetry": "E", "area_percent_of_strongest": 2, "kinetic_energy_and_motion": "Zr 89%"}, {"frequency_cm-1": 150, "symmetry": "B2", "area_percent_of_strongest": 4, "kinetic_energy_and_motion": "Zr 93%"}, {"frequency_cm-1": 150, "symmetry": "E", "area_percent_of_strongest": 4, "kinetic_energy_and_motion": "Zr 97%"}, {"frequency_cm-1": 160, "symmetry": "A1", "area_percent_of_strongest": 13, "kinetic_energy_and_motion": "Zr 94%"}, {"frequency_cm-1": 168, "symmetry": "B1", "area_percent_of_strongest": 17, "kinetic_energy_and_motion": "Zr 90%"}, {"frequency_cm-1": 171, "symmetry": "E", "area_percent_of_strongest": "<1", "kinetic_energy_and_motion": "Zr 96%"}, {"frequency_cm-1": 182, "symmetry": "E", "area_percent_of_strongest": 3, "kinetic_energy_and_motion": "Zr 93%"}, {"frequency_cm-1": 186, "symmetry": "E", "area_percent_of_strongest": 1, "kinetic_energy_and_motion": "Zr 86%"}, {"frequency_cm-1": 188, "symmetry": "B1", "area_percent_of_strongest": 4, "kinetic_energy_and_motion": "Zr 63%, O 35%"}, {"frequency_cm-1": 199, "symmetry": "A1", "area_percent_of_strongest": 8, "kinetic_energy_and_motion": "Zr 89%"}, {"frequency_cm-1": 209, "symmetry": "E", "area_percent_of_strongest": "<1", "kinetic_energy_and_motion": "Zr 90%"}, {"frequency_cm-1": 215, "symmetry": "B2", "area_percent_of_strongest": 8, "kinetic_energy_and_motion": "O 50%, Zr 48%"}, {"frequency_cm-1": 220, "symmetry": "A1", "area_percent_of_strongest": "<1", "kinetic_energy_and_motion": "Zr 83%"}, {"frequency_cm-1": 234, "symmetry": "B2", "area_percent_of_strongest": 12, "kinetic_energy_and_motion": "O 61%, Zr 37%; stretches Zr–O"}, {"frequency_cm-1": 237, "symmetry": "E", "area_percent_of_strongest": 28, "kinetic_energy_and_motion": "Zr 68%, O 31%"}, {"frequency_cm-1": 253, "symmetry": "B2", "area_percent_of_strongest": "<1", "kinetic_energy_and_motion": "Zr 71%, O 26%"}, {"frequency_cm-1": 254, "symmetry": "B1", "area_percent_of_strongest": 1, "kinetic_energy_and_motion": "Zr 63%, O 36%"}, {"frequency_cm-1": 257, "symmetry": "E", "area_percent_of_strongest": 7, "kinetic_energy_and_motion": "Zr 53%, O 45%"}, {"frequency_cm-1": 263, "symmetry": "A1", "area_percent_of_strongest": 4, "kinetic_energy_and_motion": "Zr 74%, O 25%"}, {"frequency_cm-1": 271, "symmetry": "E", "area_percent_of_strongest": 1, "kinetic_energy_and_motion": "Zr 78%, O 18%"}, {"frequency_cm-1": 278, "symmetry": "B2", "area_percent_of_strongest": "<1", "kinetic_energy_and_motion": "Zr 57%, O 42%"}, {"frequency_cm-1": 280, "symmetry": "E", "area_percent_of_strongest": 2, "kinetic_energy_and_motion": "O 53%, Zr 42%"}, {"frequency_cm-1": 287, "symmetry": "A1", "area_percent_of_strongest": 2, "kinetic_energy_and_motion": "O 79%, Zr 21%; stretches Zr–O"}, {"frequency_cm-1": 297, "symmetry": "E", "area_percent_of_strongest": 2, "kinetic_energy_and_motion": "O 67%, Zr 27%; stretches Zr–O"}, {"frequency_cm-1": 298, "symmetry": "B2", "area_percent_of_strongest": 1, "kinetic_energy_and_motion": "Zr 63%, O 34%"}, {"frequency_cm-1": 299, "symmetry": "E", "area_percent_of_strongest": 5, "kinetic_energy_and_motion": "O 63%, Zr 33%; stretches Zr–O"}, {"frequency_cm-1": 325, "symmetry": "B2", "area_percent_of_strongest": 2, "kinetic_energy_and_motion": "O 52%, Zr 42%"}, {"frequency_cm-1": 325, "symmetry": "A1", "area_percent_of_strongest": 6, "kinetic_energy_and_motion": "O 69%, Zr 26%; stretches Zr–O"}, {"frequency_cm-1": 335, "symmetry": "E", "area_percent_of_strongest": 19, "kinetic_energy_and_motion": "O 72%, Zr 20%; stretches Zr–O"}, {"frequency_cm-1": 341, "symmetry": "E", "area_percent_of_strongest": 19, "kinetic_energy_and_motion": "O 68%, Zr 21%; stretches Zr–O"}, {"frequency_cm-1": 344, "symmetry": "A1", "area_percent_of_strongest": 9, "kinetic_energy_and_motion": "O 64%, Zr 33%; stretches Zr–O"}, {"frequency_cm-1": 347, "symmetry": "A1", "area_percent_of_strongest": 16, "kinetic_energy_and_motion": "Zr 54%, O 38%"}, {"frequency_cm-1": 359, "symmetry": "B1", "area_percent_of_strongest": "<1", "kinetic_energy_and_motion": "O 67%, Zr 17%, N 16%; stretches Zr–O"}, {"frequency_cm-1": 361, "symmetry": "E", "area_percent_of_strongest": 10, "kinetic_energy_and_motion": "Zr 73%, O 24%"}, {"frequency_cm-1": 361, "symmetry": "B2", "area_percent_of_strongest": 18, "kinetic_energy_and_motion": "O 76%, Zr 17%; stretches Zr–O"}, {"frequency_cm-1": 361, "symmetry": "A1", "area_percent_of_strongest": 5, "kinetic_energy_and_motion": "O 59%, Zr 34%"}, {"frequency_cm-1": 369, "symmetry": "E", "area_percent_of_strongest": 3, "kinetic_energy_and_motion": "O 60%, Zr 23%, N 17%; stretches Zr–O"}, {"frequency_cm-1": 369, "symmetry": "B1", "area_percent_of_strongest": 6, "kinetic_energy_and_motion": "N 52%, O 42%; stretches Zr–N and Zr–O"}, {"frequency_cm-1": 396, "symmetry": "E", "area_percent_of_strongest": 14, "kinetic_energy_and_motion": "O 65%, N 29%"}, {"frequency_cm-1": 399, "symmetry": "A1", "area_percent_of_strongest": 2, "kinetic_energy_and_motion": "O 67%, N 22%; stretches Zr–O"}, {"frequency_cm-1": 408, "symmetry": "E", "area_percent_of_strongest": 2, "kinetic_energy_and_motion": "O 53%, N 42%"}, {"frequency_cm-1": 416, "symmetry": "B2", "area_percent_of_strongest": 41, "kinetic_energy_and_motion": "N 69%, O 27%; stretches Zr–N"}, {"frequency_cm-1": 428, "symmetry": "B1", "area_percent_of_strongest": "<1", "kinetic_energy_and_motion": "O 90%; stretches Zr–O"}, {"frequency_cm-1": 439, "symmetry": "E", "area_percent_of_strongest": 1, "kinetic_energy_and_motion": "O 82%, N 16%; stretches Zr–O"}, {"frequency_cm-1": 451, "symmetry": "A1", "area_percent_of_strongest": 10, "kinetic_energy_and_motion": "O 88%; stretches Zr–O"}, {"frequency_cm-1": 454, "symmetry": "E", "area_percent_of_strongest": 100, "kinetic_energy_and_motion": "O 65%, N 33%; stretches Zr–O"}, {"frequency_cm-1": 458, "symmetry": "B1", "area_percent_of_strongest": 5, "kinetic_energy_and_motion": "O 85%; stretches Zr–O"}, {"frequency_cm-1": 463, "symmetry": "A1", "area_percent_of_strongest": 44, "kinetic_energy_and_motion": "N 67%, O 28%; stretches Zr–N"}, {"frequency_cm-1": 479, "symmetry": "E", "area_percent_of_strongest": 24, "kinetic_energy_and_motion": "O 73%, N 25%; stretches Zr–O"}, {"frequency_cm-1": 483, "symmetry": "B2", "area_percent_of_strongest": 47, "kinetic_energy_and_motion": "O 62%, N 36%"}, {"frequency_cm-1": 485, "symmetry": "E", "area_percent_of_strongest": 45, "kinetic_energy_and_motion": "O 67%, N 30%; stretches Zr–O"}, {"frequency_cm-1": 488, "symmetry": "B1", "area_percent_of_strongest": "<1", "kinetic_energy_and_motion": "N 53%, O 46%"}, {"frequency_cm-1": 512, "symmetry": "B2", "area_percent_of_strongest": 14, "kinetic_energy_and_motion": "O 75%, N 22%; stretches Zr–O"}, {"frequency_cm-1": 513, "symmetry": "E", "area_percent_of_strongest": 5, "kinetic_energy_and_motion": "N 57%, O 43%; stretches Zr–N and Zr–O"}, {"frequency_cm-1": 526, "symmetry": "E", "area_percent_of_strongest": 11, "kinetic_energy_and_motion": "O 55%, N 43%"}, {"frequency_cm-1": 540, "symmetry": "B1", "area_percent_of_strongest": 2, "kinetic_energy_and_motion": "O 98%; stretches Zr–O"}, {"frequency_cm-1": 547, "symmetry": "E", "area_percent_of_strongest": 7, "kinetic_energy_and_motion": "O 69%, N 30%; stretches Zr–O"}, {"frequency_cm-1": 550, "symmetry": "B1", "area_percent_of_strongest": 2, "kinetic_energy_and_motion": "O 87%; stretches Zr–O"}, {"frequency_cm-1": 553, "symmetry": "A1", "area_percent_of_strongest": 2, "kinetic_energy_and_motion": "N 73%, O 25%; stretches Zr–N"}, {"frequency_cm-1": 566, "symmetry": "B2", "area_percent_of_strongest": 12, "kinetic_energy_and_motion": "O 84%; stretches Zr–O"}, {"frequency_cm-1": 579, "symmetry": "E", "area_percent_of_strongest": "<1", "kinetic_energy_and_motion": "O 81%, N 17%; stretches Zr–O"}, {"frequency_cm-1": 592, "symmetry": "E", "area_percent_of_strongest": 2, "kinetic_energy_and_motion": "O 61%, N 37%"}, {"frequency_cm-1": 595, "symmetry": "A1", "area_percent_of_strongest": 7, "kinetic_energy_and_motion": "O 52%, N 47%; stretches Zr–N and Zr–O"}, {"frequency_cm-1": 597, "symmetry": "B2", "area_percent_of_strongest": "<1", "kinetic_energy_and_motion": "O 76%, N 23%; stretches Zr–O"}, {"frequency_cm-1": 606, "symmetry": "E", "area_percent_of_strongest": 39, "kinetic_energy_and_motion": "O 93%; stretches Zr–O"}, {"frequency_cm-1": 635, "symmetry": "B2", "area_percent_of_strongest": "<1", "kinetic_energy_and_motion": "N 78%, O 18%; stretches Zr–N"}, {"frequency_cm-1": 648, "symmetry": "E", "area_percent_of_strongest": 2, "kinetic_energy_and_motion": "N 57%, O 39%; stretches Zr–N and Zr–O"}, {"frequency_cm-1": 671, "symmetry": "A1", "area_percent_of_strongest": 1, "kinetic_energy_and_motion": "O 92%; stretches Zr–O"}, {"frequency_cm-1": 697, "symmetry": "E", "area_percent_of_strongest": 3, "kinetic_energy_and_motion": "O 48%, N 47%; stretches Zr–N and Zr–O"}, {"frequency_cm-1": 699, "symmetry": "A1", "area_percent_of_strongest": 1, "kinetic_energy_and_motion": "N 54%, O 45%; stretches Zr–N and Zr–O"}, {"frequency_cm-1": 702, "symmetry": "B1", "area_percent_of_strongest": "<1", "kinetic_energy_and_motion": "O 66%, N 33%; stretches Zr–O"}, {"frequency_cm-1": 707, "symmetry": "B2", "area_percent_of_strongest": 6, "kinetic_energy_and_motion": "O 54%, N 42%; stretches Zr–O and Zr–N"}, {"frequency_cm-1": 711, "symmetry": "E", "area_percent_of_strongest": 14, "kinetic_energy_and_motion": "N 54%, O 43%; stretches Zr–N and Zr–O"}, {"frequency_cm-1": 748, "symmetry": "A1", "area_percent_of_strongest": "<1", "kinetic_energy_and_motion": "N 85%; stretches Zr–N"}, {"frequency_cm-1": 762, "symmetry": "B2", "area_percent_of_strongest": "<1", "kinetic_energy_and_motion": "N 88%; stretches Zr–N"}], "optical_modes_by_where_symmetry_allows_them": {"Raman": "13B1 + 18B2", "Raman and infrared": "18A1 + 33E", "neither Raman nor infrared": "14A2"}, "mean_electronic_permittivity": 5.98}, "ground_state": {"method": "r²SCAN", "program": "dft", "energy_above_hull_meV_per_atom": 1, "magnetic_order": "none"}, "notes_on_the_results": {"notes": ["For the three strongest lines, the sites with at least 15% of the kinetic energy are: O3 (39%) and N2 (21%) in the E line at 454 cm⁻¹; O3 (40%), N1 (29%) and O2 (18%) in the B2 line at 483 cm⁻¹; O2 (58%) and N1 (28%) in the E line at 485 cm⁻¹. An element's sites are numbered in the structure's order.", "With a least direct gap of only 2.90 eV in r²SCAN, the Raman strengths are rough, and in our test a gap of 1.2 eV gave ZnO the wrong strongest line. They grow fast as a gap narrows, so any error in the gap shows in them, and a laser of 2.33 eV that is near the real gap, or above it, gives other strengths, by resonance.", "The remaining notes are on the crystal's structure and ground state.", "Learned potentials relaxed some other structures of this formula and put them higher, and DFT didn't calculate them, so one may still be lower."]}, "run_times": {"this_property": ["r²SCAN DFPT Γ-point phonons, permittivity and Born charges with their ground state (44 atoms, 3×3×3 k-mesh, further k-points of its own for the field's response): 6.0 min on 4 vCPUs (AMD EPYC 9R45).", "r²SCAN DFPT Raman tensors and χ⁽²⁾ with their ground state (44 atoms, 3×3×3 k-mesh, further k-points of its own for the field's response): 4.7 min on 16 vCPUs (Intel Xeon).", "Together these used 99 vCPU-minutes."]}}